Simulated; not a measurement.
{"step": "AlCpCl* → Al(Cp)* + Cl*", "abbreviations": {"Cp": "cyclopentadienyl, C5H5"}, "face": "RuAl(110)", "about": "Part of a network of reactions for the thermal atomic layer deposition of RuAl on itself. The slab was cut from the crystal at rev-vdW-DF2's lattice (a = 2.993 Å), and is 6.3 Å thick, with its lowest 50% of atoms held and Al and Ru outermost. In rev-vdW-DF2 its surface energy is 42% above that of the lowest face that was tried, (100), at chemical potentials midway between those of the film's equilibria with its two neighbouring solids. In rev-vdW-DF2's tests of this slab with Cl, CO and an adatom, a finer k-mesh than the energies' moved an energy of adsorption by up to 0.007 eV (0.4%), a wider cell (where the site was the same) by 0.01 eV (0.6%), and more held layers by 0.05 eV (2.7%), where the percentages are of those energies' mean size. The clean slab has no moment in rev-vdW-DF2, but r²SCAN+rVV10 has a magnetic state that is 1 meV an atom lower, which isn't used.", "method": "Plane-wave PAW DFT in our DFT code. rev-vdW-DF2 made the structures and vibrations, from starts that learned potentials proposed, and r²SCAN+rVV10, optB88-vdW and RPBE are single points on those structures. optB88-vdW is close kin to rev-vdW-DF2, so their agreement shows little, and RPBE has no dispersion, so it binds large fragments too weakly. A star marks what is adsorbed. Each fragment is alone in its cell on a clean face, where a film that grows is crowded and rough. Energies are electronic, with no zero-point energy unless they say so. The slab is Al32Ru32, with its lowest 32 atoms held, in a cell of 1.01 nm² by 25 Å, with a dipole correction. Its k-mesh is 2×2 shifted for structures and 3×3 for energies, which are extrapolated from a Gaussian smearing of 0.2 eV. Each energy had a search for lower electronic states. rev-vdW-DF2's also tested for a magnet, and the other methods have spin only where it found one. Wavenumbers are with the slab held still, so by the reduced mass the stretch of a bond to one of its atoms is too low, by up to about half where that atom is much the lighter. Reactants and products are each at their lowest found, and apart, from runs that aren't among those timed here. Atoms count as bonded within 1.22 times the sum of their covalent radii plus 0.1 Å, and hollows of different stacking aren't told apart.", "search": "The learned potential PET-MAD began 18 scans and 40 guesses with the bonds half made, and refined the lowest, which it also tried at 24 other places. Another learned potential climbed from 32 copies of the lowest tops. DFT tried 1 of the lowest paths, and a lower one may exist. Moves between sites and conformers are taken to be faster than the step. One calculator jumped between all these structures, which is the likely cause of any warning on its trajectory's energy.", "known_errors": ["Against 15 barriers of small molecules on Ru, Rh, Ir and NiAl, derived from measurements (three are those of functionals that match molecular beams, one of them RPBE), the mean absolute error was 0.41 eV (46% of the mean size) in rev-vdW-DF2, 0.50 (55%) in r²SCAN+rVV10, 0.35 (39%) in optB88-vdW and 0.16 (18%) in RPBE. On average rev-vdW-DF2 put the 7 from the gas 0.56 eV (77%) too low, the 5 splittings on the surface 0.29 eV (31%) too low and the 3 recombinations 0.28 eV (22%) too high. In rev-vdW-DF2, 29 differences between them of over 0.2 eV (0.87 on average) were 58% off, and 86% had the right sign. So rev-vdW-DF2 missed our pass mark (0.2 eV and 25%, with differences under 50% off and 85% right in sign). RPBE met it. Trends between faces are barely tested. No measured case had a halogen, a precursor or a large ligand, or was on Mo or a silicide.", "In all 26 whole reactions that were checked against tabulated enthalpies (of metal halides, carbonyls and RuO₄), all four methods put the way from the gaseous precursor to the film too far uphill, by a mean 1.6 to 1.9 eV a molecule (47% to 57% of the mean size). Their spread doesn't show this error, and how it's shared among the steps is unknown.", "A random 162 steps were searched again on PET-MAD alone, about three times as hard and from another seed. In rev-vdW-DF2 its top was over 0.1 eV lower (about 14% of a typical barrier) in 24, and that much higher in 11. Only 10 of the lower ones were converged saddles that lead to the products, and those were at most 0.5 eV lower.", "As a test of the program alone, VASP made r²SCAN+rVV10 single points on the same structures for 1099 steps of smaller fragments without spin. Its barriers differed from our DFT code's by a mean 0.004 eV (0.6% of their mean size), and by at most 0.03."], "outcome": "The top is a saddle that was converged on DFT's forces, with a negative curvature along its mode. DFT relaxations from its two sides gave the structures before and after it. Those could stop at 0.05 eV/Å, so either may be a shelf and no true minimum.", "top_above_the_reactants_eV": {"rev-vdW-DF2": 0.42, "r²SCAN+rVV10": 0.46, "optB88-vdW": 0.43, "RPBE": 0.66, "range": "0.24 eV, 49% of their mean size (0.04 eV without RPBE)"}, "reaction_energy_eV": {"rev-vdW-DF2": 0.4, "r²SCAN+rVV10": 0.45, "optB88-vdW": 0.44, "RPBE": 0.67, "range": "0.27 eV, 55% of their mean size (0.05 eV without RPBE)", "signs": "agree"}, "rates": {"about": "By transition-state theory, at kT/h over the highest in free energy of the top and the two sides, with no tunnelling, diffusion or count of equivalent paths. Where two fragments meet, a constant is per site, and is to be multiplied by both coverages. The adsorbate's atoms vibrate harmonically on a rigid slab, with imaginary modes and those under 50 cm⁻¹ raised to that, which understates the entropy of what is loosely bound.", "°C": [200, 300, 400], "forward": {"rev-vdW-DF2_zero_point_change_to_the_top_eV": -0.01, "rev-vdW-DF2_prefactor_over_the_top_at_300_°C_per_s": "1.3e+12", "log10_rate_constant_per_s": {"rev-vdW-DF2": [7.8, 8.5, 9.1], "r²SCAN+rVV10": [7.3, 8.1, 8.7], "optB88-vdW": [7.6, 8.4, 9.0], "RPBE": [5.1, 6.4, 7.2], "range": [2.7, 2.1, 1.9], "range_without_RPBE": [0.5, 0.4, 0.4]}}, "backward": {"rev-vdW-DF2_zero_point_change_to_the_top_eV": 0.0, "rev-vdW-DF2_prefactor_over_the_top_at_300_°C_per_s": "3.9e+12", "log10_rate_constant_per_s": {"rev-vdW-DF2": [12.4, 12.4, 12.5], "r²SCAN+rVV10": [12.5, 12.5, 12.5], "optB88-vdW": [12.7, 12.7, 12.7], "RPBE": [12.7, 12.7, 12.7], "range": [0.3, 0.3, 0.2], "range_without_RPBE": [0.3, 0.3, 0.2]}}}, "in_rev-vdW-DF2": {"apart": {"AlCpCl*": "Al to 2 Al and 2 Ru; C to 1 Ru (×4); C to 1 Al", "Al(Cp)*": "Al to 2 Al and 2 Ru; C to 1 Ru (×4)", "Cl*": "Cl to 1 Al and 2 Ru"}, "along_the_path": {"before": {"eV_against_the_top_on_the_structures_mesh": -0.41, "parting_Al1–Cl12_Å": 2.24, "bonded": "Al to 1 Al and 2 Ru; C to 1 Ru (×4); Cl to 1 Ru"}, "top": {"eV_against_the_top_on_the_structures_mesh": 0.0, "parting_Al1–Cl12_Å": 2.81, "bonded": "Al to 1 Al and 2 Ru; C to 1 Ru (×4); Cl to 1 Ru"}, "after": {"eV_against_the_top_on_the_structures_mesh": -0.1, "parting_Al1–Cl12_Å": 3.32, "bonded": "Al to 1 Al and 2 Ru; C to 1 Ru (×4); Cl to 2 Ru"}}, "at_the_top": {"bonds_to_the_slab_Å": {"Al1–Ru(s)": [2.43, 2.52], "Al1–Al(s)": [2.58], "C2–Ru(s)": [2.23], "C4–Ru(s)": [2.34], "C8–Ru(s)": [2.32], "C10–Ru(s)": [2.23], "Cl12–Ru(s)": [2.46]}, "own_bonds_Å": {"C2–C4": 1.43, "Al1–C6": 2.06, "C4–C6": 1.53, "C6–C8": 1.53, "C2–C10": 1.48, "C8–C10": 1.43, "Al1–Cl12": 2.81}, "bader_charge_e": -0.03, "bader_charges_e": {"Al1": 1.56, "C2": -0.14, "C4": -0.14, "C6": -0.6, "C8": -0.14, "C10": -0.14, "Cl12": -0.6}, "work_function_eV": {"clean": 4.91, "with_it": 4.35}, "d_band_centre_of_the_bonded_atoms_when_clean_eV": -0.83, "largest_move_of_a_slab_atom_Å": 0.18, "wavenumbers_cm-1": "110i 66 123 134 160 208 211 233 294 299 323 384 555 566 721 729 775 782 847 888 902 945 957 984 1028 1041 1132 1215 1289 1302 1351 2843 3055 3066 3078 3088", "structure_Å": "Al1 0.00 0.00 1.84; C2 3.77 -1.86 2.21; H3 4.79 -1.89 2.60; C4 2.94 -0.70 2.30; H5 3.31 0.23 2.73; C6 1.52 -1.15 2.62; H7 1.40 -1.09 3.73; C8 1.55 -2.65 2.28; H9 0.78 -3.29 2.70; C10 2.91 -3.06 2.20; H11 3.27 -4.01 2.60; Cl12 -1.93 -2.00 2.28; Al(s) 1.25 -0.99 -0.18; Ru(s) 0.38 1.55 0.01; Ru(s) -1.44 -1.04 0.06; Ru(s) 3.81 -1.00 0.14; Ru(s) 2.09 -3.39 0.15"}}, "doubts": ["Some of these results are doubtful; see the notes after them."], "notes_on_the_results": {"doubts": ["AlCpCl* has a ring that lies on the slab, and holds its Al by only one carbon, so it's well on the way to splitting.", "Al(Cp)* has a ring that lies on the slab, and holds its Al by only one carbon, so it's well on the way to splitting."]}, "run_times": ["a search for a fragment's poses with the learned potential PET-MAD (76 atoms): 640 s on 16 vCPUs (AMD EPYC).", "a search for a step's saddles with the learned potential PET-MAD (76 atoms): 523 s on 16 vCPUs (AMD EPYC).", "rev-vdW-DF2 search for a saddle and its ends in our DFT code, with the learned potential PET-MAD choosing the steps (76 atoms): 167 s on 16 vCPUs (AMD EPYC).", "rev-vdW-DF2 relaxation of a slab in our DFT code (64 atoms): 22 s on 16 vCPUs (AMD EPYC).", "rev-vdW-DF2 single point on a slab in our DFT code, with a search for lower electronic states, 3 runs (64 to 76 atoms): 15 to 615 s each on 16 vCPUs (AMD EPYC, Intel Xeon).", "r²SCAN+rVV10 single point on a slab in our DFT code, with a search for lower electronic states, 2 runs (64 to 76 atoms): 144 to 202 s each on 16 vCPUs (Intel Xeon).", "optB88-vdW single point on a slab in our DFT code, with a search for lower electronic states, 2 runs (64 to 76 atoms): 29 to 69 s each on 16 vCPUs (AMD EPYC, Intel Xeon).", "RPBE single point on a slab in our DFT code, with a search for lower electronic states, 2 runs (64 to 76 atoms): 24 to 38 s each on 16 vCPUs (AMD EPYC, Intel Xeon).", "searches for saddles and their ends with a learned potential, and not DFT (76 atoms): 37 s on one shared H100.", "rev-vdW-DF2 force constants of an adsorbate by finite differences in our DFT code, 2 runs (76 atoms): 325 to 464 s each on 16 vCPUs (AMD EPYC)."]}